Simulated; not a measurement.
{"series": "recombinative desorption, as the reaction changes (crystal: Si; face: (001)-2×1; cover of the other sites: none; site: the two atoms of one dimer)", "what_changes": "the reaction", "about": "These values are gathered from the members' own records, and the series may have further members that aren't given here. A pair of members is compared in the methods that have both. The methods disagree on it if two put it in opposite orders, each by more than any stated margin, and it's otherwise too close to tell if one is within that margin. Signs are counted likewise. A percentage is null where the mean size is within the margin. Agreement between methods doesn't show that they're right.", "quantities": [{"quantity": "the largest rise on the whole way from the reactants to the products, any desorption included, in eV", "methods_and_checks": ["Plane-wave PAW DFT on slabs in the DFT code, with no zero-point terms. A learned potential proposed the structures, r²SCAN+rVV10 converged them, and any other method is a single point on those. This sort of step missed our check against measurements. Against 6 measured barriers to the desorption of H₂ from Si, Ge and diamond, and of HCl and HBr from Ge, with zero-point terms added and the lowest of our mechanisms for each, r²SCAN+rVV10 was off by 0.33 eV on average (15% of their mean size), and too high in 4. On the same structures the error was 0.34 eV (15%) in HSE06-D3(BJ), 0.43 eV (19%) in rev-vdW-DF2, 0.49 eV (21%) in RPBE. Of 8 differences over 0.3 eV between those cases, r²SCAN+rVV10 had the right sign in 8, and was off by 0.63 eV (39%) on average. Most of the references rest on desorption peaks with an assumed prefactor, and are uncertain by about 15%. The largest misses, on diamond, are each for one mechanism. RPBE has no dispersion term, so can put a state that dispersion binds, as it does a large adsorbed molecule, far too high. The methods' agreement is therefore also counted without it."], "members": [{"member": "Br* + H* → HBr(g), at the two atoms of one dimer (Si–Br and Si–H)", "note": "No saddle was found. Its own record lists a doubt.", "r²SCAN+rVV10": 3.0, "HSE06-D3(BJ)": 2.97, "rev-vdW-DF2": 2.73, "RPBE": 2.36}, {"member": "CH₃* + H* → CH₄(g), at the two atoms of one dimer (Si–CH₃ and Si–H)", "note": "No path was found."}, {"member": "Cl* + H* → HCl(g), at the two atoms of one dimer (Si–Cl and Si–H)", "note": "No saddle was found.", "r²SCAN+rVV10": 2.92, "HSE06-D3(BJ)": 2.85, "rev-vdW-DF2": 2.66, "RPBE": 2.31}, {"member": "F* + H* → HF(g), at the two atoms of one dimer (Si–F and Si–H)", "note": "No saddle was found. Its own record lists a doubt.", "r²SCAN+rVV10": 3.11, "HSE06-D3(BJ)": 2.89, "rev-vdW-DF2": 2.81, "RPBE": 2.53}, {"member": "H* + H* → H₂(g), at the two atoms of one dimer (Si–H and Si–H)", "r²SCAN+rVV10": 2.47, "HSE06-D3(BJ)": 2.43, "rev-vdW-DF2": 2.32, "RPBE": 2.33}, {"member": "I* + H* → HI(g), at the two atoms of one dimer (Si–I and Si–H)", "note": "No saddle was found.", "r²SCAN+rVV10": 3.04, "HSE06-D3(BJ)": 3.09, "rev-vdW-DF2": 2.77, "RPBE": 2.35}], "agreement": {"margin": 0.03, "all methods but RPBE": {"on_each_member's_sign": {"agree": 5, "disagree": 0}, "on_each_pair's_order": {"agree": 8, "disagree": 2}}, "all methods": {"on_each_member's_sign": {"agree": 5, "disagree": 0}, "on_each_pair's_order": {"agree": 4, "disagree": 2, "too_close_to_tell": 4}}, "HSE06-D3(BJ) against r²SCAN+rVV10": {"on_each_member's_sign": {"agree": 5, "disagree": 0}, "on_each_pair's_order": {"agree": 8, "disagree": 2}, "mean_difference": -0.062, "mean_absolute_difference_as_percent_of_the_mean_size": 2.8, "mean_absolute_difference_in_changes_between_members_as_percent_of_their_mean_size": 41.4}, "rev-vdW-DF2 against r²SCAN+rVV10": {"on_each_member's_sign": {"agree": 5, "disagree": 0}, "on_each_pair's_order": {"agree": 10, "disagree": 0}, "mean_difference": -0.25, "mean_absolute_difference_as_percent_of_the_mean_size": 8.6, "mean_absolute_difference_in_changes_between_members_as_percent_of_their_mean_size": 22.1}, "RPBE against r²SCAN+rVV10": {"on_each_member's_sign": {"agree": 5, "disagree": 0}, "on_each_pair's_order": {"agree": 6, "disagree": 0, "too_close_to_tell": 4}, "mean_difference": -0.532, "mean_absolute_difference_as_percent_of_the_mean_size": 18.3, "mean_absolute_difference_in_changes_between_members_as_percent_of_their_mean_size": 82.9}}}, {"quantity": "the reaction energy, in eV", "methods_and_checks": ["Plane-wave PAW DFT on slabs in the DFT code, with no zero-point terms. A learned potential proposed the structures, r²SCAN+rVV10 converged them, and any other method is a single point on those. This sort of step missed our check against measurements. Against 6 measured barriers to the desorption of H₂ from Si, Ge and diamond, and of HCl and HBr from Ge, with zero-point terms added and the lowest of our mechanisms for each, r²SCAN+rVV10 was off by 0.33 eV on average (15% of their mean size), and too high in 4. On the same structures the error was 0.34 eV (15%) in HSE06-D3(BJ), 0.43 eV (19%) in rev-vdW-DF2, 0.49 eV (21%) in RPBE. Of 8 differences over 0.3 eV between those cases, r²SCAN+rVV10 had the right sign in 8, and was off by 0.63 eV (39%) on average. Most of the references rest on desorption peaks with an assumed prefactor, and are uncertain by about 15%. The largest misses, on diamond, are each for one mechanism. RPBE has no dispersion term, so can put a state that dispersion binds, as it does a large adsorbed molecule, far too high. The methods' agreement is therefore also counted without it."], "members": [{"member": "Br* + H* → HBr(g), at the two atoms of one dimer (Si–Br and Si–H)", "note": "Its own record lists a doubt.", "r²SCAN+rVV10": 3.0, "HSE06-D3(BJ)": 2.97, "rev-vdW-DF2": 2.73, "RPBE": 2.36}, {"member": "CH₃* + H* → CH₄(g), at the two atoms of one dimer (Si–CH₃ and Si–H)", "r²SCAN+rVV10": 1.89, "HSE06-D3(BJ)": 1.84, "rev-vdW-DF2": 1.65, "RPBE": 1.29}, {"member": "Cl* + H* → HCl(g), at the two atoms of one dimer (Si–Cl and Si–H)", "r²SCAN+rVV10": 2.92, "HSE06-D3(BJ)": 2.85, "rev-vdW-DF2": 2.66, "RPBE": 2.31}, {"member": "F* + H* → HF(g), at the two atoms of one dimer (Si–F and Si–H)", "note": "Its own record lists a doubt.", "r²SCAN+rVV10": 3.11, "HSE06-D3(BJ)": 2.89, "rev-vdW-DF2": 2.81, "RPBE": 2.53}, {"member": "H* + H* → H₂(g), at the two atoms of one dimer (Si–H and Si–H)", "r²SCAN+rVV10": 2.1, "HSE06-D3(BJ)": 2.04, "rev-vdW-DF2": 1.82, "RPBE": 1.68}, {"member": "I* + H* → HI(g), at the two atoms of one dimer (Si–I and Si–H)", "r²SCAN+rVV10": 3.04, "HSE06-D3(BJ)": 3.09, "rev-vdW-DF2": 2.77, "RPBE": 2.35}], "agreement": {"margin": 0.03, "all methods but RPBE": {"on_each_member's_sign": {"agree": 6, "disagree": 0}, "on_each_pair's_order": {"agree": 13, "disagree": 2}}, "all methods": {"on_each_member's_sign": {"agree": 6, "disagree": 0}, "on_each_pair's_order": {"agree": 12, "disagree": 2, "too_close_to_tell": 1}}, "HSE06-D3(BJ) against r²SCAN+rVV10": {"on_each_member's_sign": {"agree": 6, "disagree": 0}, "on_each_pair's_order": {"agree": 13, "disagree": 2}, "mean_difference": -0.0633, "mean_absolute_difference_as_percent_of_the_mean_size": 3.0, "mean_absolute_difference_in_changes_between_members_as_percent_of_their_mean_size": 16.4}, "rev-vdW-DF2 against r²SCAN+rVV10": {"on_each_member's_sign": {"agree": 6, "disagree": 0}, "on_each_pair's_order": {"agree": 15, "disagree": 0}, "mean_difference": -0.27, "mean_absolute_difference_as_percent_of_the_mean_size": 10.1, "mean_absolute_difference_in_changes_between_members_as_percent_of_their_mean_size": 4.0}, "RPBE against r²SCAN+rVV10": {"on_each_member's_sign": {"agree": 6, "disagree": 0}, "on_each_pair's_order": {"agree": 14, "disagree": 0, "too_close_to_tell": 1}, "mean_difference": -0.59, "mean_absolute_difference_as_percent_of_the_mean_size": 22.0, "mean_absolute_difference_in_changes_between_members_as_percent_of_their_mean_size": 17.1}}}]}